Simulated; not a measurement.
{"formula": "Rb3TlF7", "space_group": "Cm", "property": "relaxed structure and formation energy", "method": {"name": "r²SCAN", "program": "our DFT code", "known_error": "On oxides and halides in our tests, it missed measured formation enthalpies by 0.07 eV per atom and volumes by 1% on average. Its competing phases and elements may have used any of our builds. Put on one zero, their energies agreed within 0.13 meV per atom in nine of ten, but about one magnetic run in fifty ended in another state."}, "notes": ["A learned potential took the relaxation's first steps, and DFT finished it. No distortion of lower symmetry was looked for, except any that an order of spins or orbitals brings, so the crystal may be unstable against one.", "The values with spin–orbit coupling rest on a further run, with no atom moved and the spins started along c. All the others leave it out. In our tests on six compounds, our DFT code and VASP differed by 0.01 eV per atom on average in the coupling's effect on the formation energy.", "The hull is built from a list of measured and predicted phases of these elements, in the same method. Most of those were relaxed by a learned potential and then loosely by DFT, which in a few left the potential's cell as it was.", "Without spin–orbit coupling, which lowers free atoms of Tl, Pb, Bi and Po, the cohesive energy is too high.", "A label such as Rb1 counts that element's sites, in the structure's order.", "The formation energy is relative to bcc Rb, hcp Tl and F₂ molecules.", "Our list of phases has no other structure of this formula, so none was compared.", "Without a U, r²SCAN can turn an insulating oxide or halide with moments into a metal.", "r²SCAN can give a metal moments that are too large, or that the real one lacks, and can choose the wrong order."], "caution": "Some of these results are doubtful; see the notes after them.", "values": {"formation_energy_eV_per_atom": -2.349, "energy_above_hull_meV_per_atom": 77, "cohesive_energy_eV_per_atom": 3.3, "band_gap_eV": 0.0, "states_at_fermi_level_per_eV_per_atom": 0.22, "unenhanced_sommerfeld_coefficient_mJ_per_K2_per_mol_of_atoms": 0.51, "density_g_per_cm3": 4.45, "volume_Å3_per_atom": 20.14, "magnetic_order": "ferromagnetic", "kind_of_order_is_decided_in_this_method": false, "net_moment_μB_per_formula_unit": 1.0, "formation_energy_with_spin_orbit_eV_per_atom": -2.337, "band_gap_with_spin_orbit_eV": 0.0, "states_at_fermi_level_with_spin_orbit_per_eV_per_atom": 0.21, "dimensions_of_bonding": 3, "is_polar": true, "nearest_neighbours_Å": {"Tl–F": 2.16, "Rb–F": 2.71}, "neighbours": {"Rb1": "7 F at 2.71 to 3.22 Å", "Rb2": "7 F at 2.77 to 2.92 Å", "Tl": "7 F at 2.16 to 2.29 Å", "F1, F2, F3 and F4": "1 Tl at 2.16 to 2.29 Å and 3 Rb at 2.71 to 2.92 Å", "F5": "1 Tl at 2.25 Å and 3 Rb (1 at 2.77, 1 at 2.81 and 1 at 3.22 Å)"}, "shortest_distances_of_other_pairs_Å": {"Rb–Rb": 3.96, "Rb–Tl": 3.98}, "lowest_mixture_of_other_formulas": [{"formula": "Rb2TlF5", "space_group": "Pnma", "share_of_atoms": 0.727, "formation_energy_eV_per_atom": -2.572, "structure_is_from": "Alexandria"}, {"formula": "RbF2", "space_group": "I4/mmm", "share_of_atoms": 0.273, "formation_energy_eV_per_atom": -2.038, "structure_is_from": "Alexandria"}], "energy_above_that_mixture_meV_per_atom": 77}, "structure": {"cell": {"a": 9.544, "b": 9.104, "c": 6.843, "beta": 131.84}, "sites": [["Rb", "2a", 0, 0, 0], ["Rb", "4b", 0.007, 0.2668, 0.5488], ["Tl", "2a", 0.5533, 0, 0.1022], ["F", "2a", 0.3756, 0, 0.1922], ["F", "2a", 0.6856, 0, 0.9416], ["F", "2a", 0.8374, 0, 0.4901], ["F", "4b", 0.1135, 0.2626, 0.249], ["F", "4b", 0.3643, 0.1688, 0.7889]], "relaxed_in": "r²SCAN", "before_relaxation": {"source": "a calculated one from the Alexandria database", "space_group": "Cm", "cell": {"a": 9.344, "b": 9.299, "c": 6.943, "beta": 128.27}, "sites": [["Rb", "2a", 0, 0, 0], ["Rb", "4b", 0.0001, 0.2704, 0.551], ["Tl", "2a", 0.5464, 0, 0.1039], ["F", "2a", 0.3781, 0, 0.2223], ["F", "2a", 0.6809, 0, 0.9375], ["F", "2a", 0.8185, 0, 0.4875], ["F", "4b", 0.1101, 0.2641, 0.2364], ["F", "4b", 0.3535, 0.1626, 0.8036]]}}, "notes_on_the_results": {"notes": ["The states at the Fermi level are averaged over about 0.1 eV. Its bands overlap so little that this average may be what gives it most of them, so they and the Sommerfeld coefficient are only rough.", "The magnetic order is undecided, since the lowest states are too close to rank with confidence.", "Any gap is under 0.05 eV, as the valence and conduction bands touch or nearly do.", "With spin–orbit coupling it has no gap, as the valence and conduction bands, of both spins together, touch. Without it there is none, as they touch."]}, "run_times": {"relaxation_and_ground_state": ["The learned potential PET-MAD, first guess at the structure, which DFT may not use (11 atoms): 24 s on 4 vCPUs (Intel Xeon).", "Our DFT code, r²SCAN single point, 2 runs (11 atoms): 20 s (5×5×5 k-mesh, light settings) and 29 s (48 k-points, spin-polarised) on 4 vCPUs (Intel Xeon).", "Our DFT code, r²SCAN single point, 22 runs (spin-polarised): from 7 s (11 atoms, 5×5×5 k-mesh, light settings) to 71 s (22 atoms, 216 k-points) on 16 vCPUs, summing to 9.3 min.", "Our DFT code, r²SCAN relaxation (11 atoms, 180 k-points, spin-polarised, 10 steps): 52 s on 16 vCPUs (Intel Xeon).", "Our DFT code, r²SCAN single point with band energies, 4 runs (11 atoms, 432 k-points, spin-polarised): from 14 s (bands at 65 k-points) to 68 s (bands at 273 k-points) on 16 vCPUs, summing to 2.9 min.", "Our DFT code, r²SCAN single point with density of states (11 atoms, 100 k-points, 800-point k-mesh for the density of states, spin-polarised): 65 s on 16 vCPUs (Intel Xeon).", "Our DFT code, r²SCAN+SOC single point with density of states (11 atoms, 100 k-points, 800-point k-mesh for the density of states): 5.0 min on 16 vCPUs (Intel Xeon).", "Our DFT code, r²SCAN+SOC single point with band energies (11 atoms, 100 k-points, bands at 18 k-points): 13 s on 16 vCPUs (AMD EPYC).", "Together these used 5.2 vCPU-hours."]}}